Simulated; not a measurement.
{"formula": "IrGe", "space_group": "Pnma", "property": "thermal expansion", "method": {"name": "the quasi-harmonic approximation to first order (Grüneisen's relation), by finite displacements in r²SCAN", "program": "The DFT code for the forces and stresses, with our own scripts for the phonons and their sums", "known_error": "In our test of r²SCAN on 24 metals, mostly elements, the mean coefficient near 300 K was typically 10% from the measured one, and nine in ten were within 27%, while along an axis r²SCAN and PBEsol differed by up to 7 × 10⁻⁶/K in seven metals, and by 17 in a layered one."}, "notes": ["The phonons are frozen waves at 3 special wavevectors, in supercells of up to 32 atoms, with the crystal pulled and pushed by up to 0.8%.", "The modes and the stiffness are kept as at 0 K, so above 300 K a real crystal's coefficient usually rises further than these do.", "The full quasi-harmonic approximation, which lets the crystal soften as it swells, is no surer than the first order. Here the full approximation takes each frequency as a straight line in the strain. In our test on seven cubic crystals, a fifth to a third of its rise over the first-order value came from that simplification.", "The listed modes are at the volume of 0 K, and their Grüneisen parameters are for pressure from all sides. A single mode's is less sure than a group's, above all at a low frequency.", "In a metal the axes are much less sure than their mean.", "Left out are defects, melting and other changes of phase, and any anharmonicity beyond the modes' shift with strain.", "A mean coefficient is over the directions, and at one temperature unless a range is named. The bulk moduli are Reuss's bound. Those at 0 and 300 K are the static lattice's at those temperatures' volumes, so they have only the softening that comes from swelling. The modes are grouped by frequency, and their Grüneisen parameters are weighted by heat capacity. Those, the thermal pressures and any compliances are at the volume of 0 K with zero-point motion, and the mean coefficient is the thermal pressure over three times the modulus there.", "Wavevectors q are in the reciprocal axes of the conventional cell.", "The values leave out spin–orbit coupling."], "caution": "The crystal's structure or ground state is in some doubt; see the notes after the results.", "structure": {"cell": {"a": 5.569, "b": 3.577, "c": 6.278}, "sites": [["Ir", "4c", 0.0013, 0.25, 0.2094], ["Ge", "4c", 0.1935, 0.25, 0.5785]], "relaxed_in": "r²SCAN", "starting_structure": "a measured one from the Crystallography Open Database"}, "values": {"mean_linear_expansion_at_300_K_1e-6_per_K": 8.5, "expansion_by_axis_at_300_K_1e-6_per_K": {"a": 10.1, "b": 5.2, "c": 10.2}, "thermal_pressure_by_axis_at_300_K_MPa_per_K": {"a": 6.0, "b": 4.1, "c": 4.7}, "compliances_at_0_K_per_TPa": {"S11": 3.84, "S22": 11.6, "S33": 6.98, "S12": -2.9, "S13": -0.24, "S23": -5.22}, "mean_linear_expansion_by_temperature_1e-6_per_K": {"100 K": 5.7, "200 K": 7.9, "300 K": 8.5, "400 K": 8.7, "500 K": 8.8, "700 K": 8.9, "1000 K": 9.0, "1300 K": 9.1}, "mean_linear_expansion_from_300_to_1000_K_1e-6_per_K": 8.9, "fully_quasi_harmonic_expansion_at_300_K_1e-6_per_K": 9.0, "mean_gruneisen_parameter_at_300_K": 1.76, "mean_frequency_by_third_of_the_modes_cm-1": {"lowest": 78, "middle": 152, "highest": 231}, "gruneisen_parameter_by_third_of_the_modes": {"lowest": 1.1, "middle": 2.4, "highest": 1.8}, "part_of_mean_expansion_by_third_of_the_modes_1e-6_per_K": {"lowest": 1.9, "middle": 3.9, "highest": 2.7}, "thermal_pressure_at_300_K_MPa_per_K": 4.5, "zero_point_swelling_percent_of_volume": 0.32, "volume_at_300_K_Å3_per_atom": 15.77, "density_at_300_K_g_per_cm3": 13.95, "static_bulk_modulus_GPa": 179, "bulk_modulus_at_0_K_GPa": 176, "bulk_modulus_at_300_K_GPa": 171, "heat_capacity_at_constant_pressure_at_300_K_J_per_K_mol_atoms": 24.3, "specific_heat_at_300_K_J_per_g_K": 0.184, "electrons_part_of_heat_capacity_J_per_K_mol_atoms": 0.4, "calculated_wavevectors": [{"at": "q = (1/4, 0, 1/4)", "percent_of_zone": 25.0, "modes_as_cm-1_and_gruneisen_parameter": [[48, 2.0], [48, 1.7], [72, 2.8], [83, 3.7], [84, 1.9], [91, 2.0], [94, 4.4], [99, 1.9], [105, 3.0], [130, 2.5], [140, 2.3], [159, 2.3], [166, 3.1], [172, 2.64], [186, 2.89], [198, 1.71], [200, 1.42], [201, 2.83], [209, 1.51], [212, 1.9], [231, 1.57], [240, 1.68], [250, 1.53], [257, 1.36]]}, {"at": "q = (1/4, 1/4, 1/4)", "percent_of_zone": 50.0, "modes_as_cm-1_and_gruneisen_parameter": [[41, -2.8], [64, 1.8], [71, 0.6], [77, 1.8], [86, 0.6], [94, 2.0], [98, 2.1], [104, 2.3], [113, 2.3], [121, 2.4], [140, 1.8], [154, 1.9], [158, 2.6], [161, 3.1], [177, 2.86], [191, 2.77], [215, 1.83], [219, 1.81], [221, 1.98], [224, 1.9], [232, 1.67], [240, 1.75], [248, 1.64], [254, 1.5]]}, {"at": "q = (1/4, 1/2, 1/4)", "percent_of_zone": 25.0, "modes_as_cm-1_and_gruneisen_parameter": [[39, -4.1], [39, -4.1], [66, -0.6], [66, -0.6], [97, 2.3], [97, 2.3], [99, 2.3], [99, 2.3], [113, 1.7], [113, 1.7], [142, 1.9], [142, 1.9], [166, 2.9], [166, 2.9], [173, 2.75], [173, 2.75], [228, 2.05], [228, 2.05], [232, 1.87], [232, 1.87], [243, 1.81], [243, 1.81], [247, 1.6], [247, 1.6]]}]}, "measured": ["Measured: volume 15.37 Å³/atom (diffraction)."], "ground_state": {"method": "r²SCAN", "program": "dft", "energy_above_hull_meV_per_atom": 0, "magnetic_order": "none"}, "notes_on_the_results": {"notes": ["As a check, a set that samples the zone more coarsely (6 special wavevectors, in supercells of up to 32 atoms) gives a mean coefficient of 8.3 × 10⁻⁶/K and a mean Grüneisen parameter of 1.72, both at 300 K. Along an axis the two sets' coefficients differ by up to 1.8 × 10⁻⁶/K. Both sets were chosen by the learned potentials PET-OMAD and PET-MAD, which give 10.5 and 7.4 × 10⁻⁶/K for the mean coefficient at 300 K, on structures that the potentials relaxed and DFT didn't.", "In the coarser set of wavevectors, the Grüneisen parameters of the groups of modes differ by up to 0.13, and their mean frequencies by up to 2%.", "Modes with a negative Grüneisen parameter cancel 8% of what the rest adds to the mean coefficient. In the coarser set that share is 12%.", "In DFT the crystal has no imaginary mode at the wavevectors that were calculated for these numbers, near the volume that zero-point motion gives it. The electrons are smeared by 0.25 eV, which can hide an instability that comes from states near the Fermi level. The crystal is stable throughout the zone in the learned potentials PET-OMAD, PET-MAD and PET-OMat, on structures that the potentials relaxed and DFT didn't.", "A separate calculation of its harmonic spectrum, by frozen waves, found no imaginary mode at its own wavevectors.", "The remaining notes are on the crystal's structure and ground state.", "Learned potentials relaxed some other structures of this formula and put them higher, and DFT didn't calculate them, so one may still be lower."]}, "run_times": {"this_property": ["The learned potential PET-OMAD, relaxation, and quasi-harmonic phonons in supercells (8-atom unit cell): 81 s on 4 vCPUs (AMD EPYC).", "The learned potential PET-MAD, relaxation, and quasi-harmonic phonons in supercells (8-atom unit cell): 2.2 min on 4 vCPUs (AMD EPYC).", "The learned potential PET-OMat, relaxation, and quasi-harmonic phonons in supercells (8-atom unit cell): 81 s on 4 vCPUs (AMD EPYC).", "r²SCAN single point, 24 runs (8 atoms, 672 k-points): 22 to 36 s each on 4 vCPUs (AMD EPYC), summing to 12 min.", "r²SCAN single point, 276 runs: from 14 s (16 atoms, 108 k-points) to 93 s (32 atoms, 4×4×4 k-mesh) on 16 vCPUs (AMD EPYC), summing to 3.3 h.", "Together these used 54 vCPU-hours."]}}